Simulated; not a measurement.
{"formula": "C14H9Cu2N5S2", "space_group": "P2_1", "property": "Bader charges", "method": {"name": "r²SCAN+rVV10, with Bader's analysis of the density", "program": "our DFT code", "known_error": "In our tests on over 100 crystals, our DFT code's and VASP's mean charges of an element differed by 0.01 e in the median, and by about 0.3 e at most, in perchlorates, where our DFT code's match a calculation with all the electrons."}, "notes": ["Sites are numbered by element in the order of the structure's list, and are given only where an element's atoms differ by 0.05 e or more.", "A Bader charge is not an oxidation state: in a salt it's usually smaller, and in an alloy it also counts how the atoms share the space.", "Our own script averages the atoms' charges, and gives any maximum of the density on a bond between two like atoms of a non-metal or metalloid to those atoms.", "The remaining notes are on the crystal's structure and ground state.", "r²SCAN+rVV10 puts Cu's and Ag's filled d levels too high, so such a compound's gap is typically 0.6 to 1.1 eV too narrow, and can close."], "structure": {"cell": {"a": 5.855, "b": 13.924, "c": 8.477, "beta": 94.64}, "sites": [["Cu", "2a", 0.0164, 0, 0.1201], ["Cu", "2a", 0.3069, 0.737, 0.9309], ["C", "2a", 0.0067, 0.7792, 0.6485], ["C", "2a", 0.0274, 0.2736, 0.5174], ["C", "2a", 0.1252, 0.0248, 0.457], ["C", "2a", 0.1512, 0.3286, 0.2669], ["C", "2a", 0.2083, 0.1794, 0.9544], ["C", "2a", 0.2127, 0.3156, 0.604], ["C", "2a", 0.2475, 0.0511, 0.5968], ["C", "2a", 0.2827, 0.692, 0.5691], ["C", "2a", 0.336, 0.3713, 0.3523], ["C", "2a", 0.3663, 0.3653, 0.5181], ["C", "2a", 0.388, 0.0985, 0.3085], ["C", "2a", 0.4434, 0.1063, 0.5908], ["C", "2a", 0.4769, 0.4347, 0.9476], ["C", "2a", 0.4836, 0.6318, 0.5567], ["N", "2a", 0.15, 0.7188, 0.437], ["N", "2a", 0.1942, 0.0476, 0.314], ["N", "2a", 0.2026, 0.7284, 0.6997], ["N", "2a", 0.2883, 0.4569, 0.9069], ["N", "2a", 0.4, 0.2047, 0.9716], ["H", "2a", -0.0328, 0.9843, 0.4571], ["H", "2a", 0.1352, 0.3323, 0.1391], ["H", "2a", 0.1632, 0.6954, 0.3244], ["H", "2a", 0.1873, 0.0295, 0.709], ["H", "2a", 0.2364, 0.3103, 0.7314], ["H", "2a", 0.4625, 0.4086, 0.2887], ["H", "2a", 0.4429, 0.1135, 0.1926], ["H", "2a", 0.5137, 0.3993, 0.5807], ["H", "2a", 0.4661, 0.6296, 0.2993], ["S", "2a", 0.056, 0.6393, 0.0611], ["S", "2a", 0.2603, 0.903, 0.9908]], "relaxed_in": "r²SCAN+rVV10", "starting_structure": "a measured one from the Crystallography Open Database"}, "values": {"mean_charges_e": {"Cu": 0.71, "C": 0.28, "N": -1.34, "H": 0.13, "S": 0.12}, "charges_of_unlike_sites_e": {"C1": 0.42, "C2": 0.39, "C3": 0.5, "C4": -0.02, "C5": 0.53, "C6": 0.0, "C7": -0.01, "C8": 1.07, "C9": -0.04, "C10": -0.04, "C11": 0.55, "C12": -0.03, "C13": 0.55, "C14": 0.02, "N1": -1.34, "N2": -1.32, "N3": -1.26, "N4": -1.4, "N5": -1.4, "H1": 0.1, "H2": 0.08, "H3": 0.48, "H4": 0.1, "H5": 0.1, "H6": 0.06, "H7": 0.12, "H8": 0.06, "H9": 0.08}, "mean_basin_volumes_Å3": {"Cu": 13.9, "C": 10.0, "N": 15.2, "H": 5.5, "S": 24.9}}, "ground_state": {"method": "r²SCAN+rVV10", "program": "our DFT code", "energy_above_hull_meV_per_atom": 214, "magnetic_order": "none"}, "notes_on_the_results": {"notes": ["The remaining notes are on the crystal's structure and ground state.", "Its volume ends 5% smaller than in the measured structure from which it began. The calculation leaves out thermal and zero-point expansion."]}, "run_times": {"this_property": ["Our DFT code, r²SCAN+rVV10 single point with Bader charges (64 atoms, 60 k-points): 74 s on 16 vCPUs (AMD EPYC)."]}}